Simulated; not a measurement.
{"formula": "Cu3Au7", "space_group": "C2/m", "property": "electric field gradients and quadrupole couplings", "method": {"name": "r²SCAN", "program": "dft", "known_error": "These runs use's own PAW data, which differ from the ground state's."}, "notes": ["The gradients are for atoms at rest. Vzz is the tensor's principal value of largest size. A coupling is the size of eQVzz/h, for the isotope's tabulated quadrupole moment Q (Stone, IAEA, INDC(NDS)-0833, 2021). A site's number counts its element's sites in the structure's order.", "Spin–orbit coupling is left out, which can move the gradients at and beside Au. In our tests it moved some heavy elements' by next to nothing, and Bi's in Bi₂Se₃ by over half."], "caution": "Some of these results are doubtful; see the notes after them.", "structure": {"cell": {"a": 14.31, "b": 4.043, "c": 5.6, "beta": 102.3}, "sites": [["Cu", "2a", 0, 0, 0], ["Cu", "4i", 0.1995, 0, 0.6094], ["Au", "2c", 0, 0, 0.5], ["Au", "4i", 0.2033, 0, 0.119], ["Au", "4i", 0.3907, 0, 0.6741], ["Au", "4i", 0.4048, 0, 0.1813]], "relaxed_in": "r²SCAN", "starting_structure": "a calculated one from the Alexandria database"}, "values": {"sites": {"Cu1": {"Vzz_1e21_V_per_m2": 0.39, "asymmetry": 0.94, "isotope": "63Cu", "quadrupole_coupling_size_MHz": 2.09, "highest_NQR_line_MHz": 1.19}, "Cu2": {"Vzz_1e21_V_per_m2": -0.66, "asymmetry": 0.94, "isotope": "63Cu", "quadrupole_coupling_size_MHz": 3.49, "highest_NQR_line_MHz": 1.99}, "Au1": {"Vzz_1e21_V_per_m2": -5.14, "asymmetry": 0.56, "Vzz_axis": "along b", "isotope": "197Au", "quadrupole_coupling_size_MHz": 68.0, "highest_NQR_line_MHz": 35.7}, "Au2": {"Vzz_1e21_V_per_m2": 5.04, "asymmetry": 0.47, "Vzz_axis": "at 51° to its shortest bond (to Cu)", "isotope": "197Au", "quadrupole_coupling_size_MHz": 66.7, "highest_NQR_line_MHz": 34.6}, "Au3": {"Vzz_1e21_V_per_m2": -5.7, "asymmetry": 0.48, "Vzz_axis": "at 55° to its shortest bond (to Cu)", "isotope": "197Au", "quadrupole_coupling_size_MHz": 75.3, "highest_NQR_line_MHz": 39.1}, "Au4": {"Vzz_1e21_V_per_m2": -5.89, "asymmetry": 0.27, "Vzz_axis": "at 82° to its shortest bond (to Cu)", "isotope": "197Au", "quadrupole_coupling_size_MHz": 77.8, "highest_NQR_line_MHz": 39.4}}}, "ground_state": {"method": "r²SCAN", "program": "dft", "energy_above_hull_meV_per_atom": 19, "magnetic_order": "none"}, "notes_on_the_results": {"notes": ["By Löwdin's projections in the DFT code, Au1's d orbitals hold 9.76 electrons, and dxy + dx²−y² − (dxz + dyz)/2 − dz² is +0.01, with z along the axis of Vzz; Au3's d orbitals hold 9.75 electrons, and dxy + dx²−y² − (dxz + dyz)/2 − dz² is +0.02, with z along the axis of Vzz; Au4's d orbitals hold 9.77 electrons, and dxy + dx²−y² − (dxz + dyz)/2 − dz² is +0.02, with z along the axis of Vzz. These counts move charge from anions to cations, so they compare only between sites with like neighbours, and to about 0.03 electron. A positive imbalance makes Vzz more positive, but uneven p orbitals, which aren't counted, often outweigh it.", "The gradient at Au1, Au2, Au3 and Au4 is less sure than the known error says. Those of linear gold(I) were 11 to 38% too small, and those of square-planar gold(III) up to 1.9 mm/s off, most of all where the measured one is near zero.", "At Cu1 and Cu2, a coarser mesh of k-points may change the gradient by up to a quarter, or by 0.04 × 10²¹ V/m² where it is small.", "Where the asymmetry is near 1, Vzz's sign and axis say little."]}, "run_times": {"this_property": ["r²SCAN single point with electric field gradients (10 atoms, 2,880 k-points): 2.0 min on 16 vCPUs (Intel Xeon).", "r²SCAN single point with electric field gradients on a coarser k-mesh as a check (10 atoms, 1,344 k-points): 2.0 min on 16 vCPUs (Intel Xeon).", "r²SCAN single point (10 atoms, 576 k-points): 23 s on 16 vCPUs (AMD EPYC).", "Together these used 70 vCPU-minutes."]}}